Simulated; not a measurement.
{"formula": "C13H16N2O6", "space_group": "P-1", "property": "orbital make-up of the electronic states", "method": {"name": "r²SCAN+rVV10, with Löwdin's projections of the states", "program": "our DFT code", "known_error": "In our tests on 61 crystals, our DFT code and VASP agreed within 0.05 eV on a centre and 1 point on a share nine times in ten, but another choice of orbitals often changes a share by 10 to 60% of itself, and typically moves a centre by 0.1 eV, or by 0.3 for an early metal's d and 0.7 for a metal's p."}, "notes": ["Our DFT code projects the states on free atoms' orbitals, made orthogonal by Löwdin's method, and our own script averages over energy, so counts and shares are approximate.", "A shell's centre is the mean energy of the middle 80% of its filled states, over all its element's atoms, and its marks are the means around their 10% and 90% points. Its count includes its share of the bonds, so a formally empty shell has one too.", "What a shell has below the lowest energy that is counted, as in the 2s bands of N, O and F, is left out, so its count can be short.", "Energies are from the valence-band top, and states are counted down to −12 eV. A shell may have gaps between its marks, so its centre is a mean and needn't be a level. Weight in a distant band can pull a mark far out, and the centre too.", "The shares of the highest filled and the lowest empty state are means over any states that are degenerate with them. Those within 0.3 eV can differ, since a flatter band nearby can outweigh that state.", "The rest of the states lies in shells that aren't named, such as most elements' outer s, or in no orbital, as between the atoms.", "The remaining notes are on the crystal's structure and ground state.", "In a crystal of molecules, the gap in r²SCAN+rVV10 was typically 35 to 45% narrower than by G₀W₀ in our tests."], "values": {"filled_shells": {"C 2p": {"electrons_per_atom": 2.7, "centre_eV": -4.82, "lower_mark_eV": -9.3, "upper_mark_eV": -1.9}, "H 1s": {"electrons_per_atom": 0.7, "centre_eV": -4.78, "lower_mark_eV": -9.6, "upper_mark_eV": -1.9}, "O 2p": {"electrons_per_atom": 4.4, "centre_eV": -3.78, "lower_mark_eV": -8.1, "upper_mark_eV": -0.7}, "N 2p": {"electrons_per_atom": 3.1, "centre_eV": -3.61, "lower_mark_eV": -8.4, "upper_mark_eV": -0.9}}, "shares_within_0.3_eV_of_the_valence_band_top_percent": {"O 2p": 48, "C 2p": 34, "N 2p": 10, "H 1s": 6, "the rest": 2}, "shares_within_0.3_eV_of_the_conduction_band_bottom_percent": {"C 2p": 36, "N 2p": 32, "O 2p": 26, "H 1s": 2, "the rest": 3}, "shares_of_the_highest_filled_state_percent": {"O 2p": 48, "C 2p": 35, "N 2p": 9, "H 1s": 5, "the rest": 2}, "shares_of_the_lowest_empty_state_percent": {"C 2p": 35, "N 2p": 33, "O 2p": 26, "H 1s": 2, "the rest": 4}}, "structure": {"cell": {"a": 8.209, "b": 8.845, "c": 10.775, "alpha": 69.28, "beta": 79.95, "gamma": 63.43}, "sites": [["C", "2i", 0.0351, 0.1415, 0.1122], ["C", "2i", 0.0302, 0.764, 0.4588], ["C", "2i", 0.0252, 0.272, 0.2838], ["C", "2i", 0.0731, 0.7648, 0.5861], ["C", "2i", 0.0918, 0.7414, 0.8041], ["C", "2i", 0.1826, 0.2593, 0.6467], ["C", "2i", 0.2183, 0.1232, 0.2814], ["C", "2i", 0.2304, 0.085, 0.1508], ["C", "2i", 0.2837, 0.2065, 0.0317], ["C", "2i", 0.3486, 0.298, 0.6101], ["C", "2i", 0.3599, 0.6325, 0.112], ["C", "2i", 0.3796, 0.4792, 0.2364], ["C", "2i", 0.4609, 0.2167, 0.0156], ["H", "2i", 0.0021, 0.9651, 0.8808], ["H", "2i", 0.0248, 0.4038, 0.2501], ["H", "2i", 0.0723, 0.3557, 0.6885], ["H", "2i", 0.1862, 0.6128, 0.8656], ["H", "2i", 0.2327, 0.0034, 0.364], ["H", "2i", 0.213, 0.1266, 0.717], ["H", "2i", 0.2487, 0.4711, 0.2631], ["H", "2i", 0.3214, 0.9462, 0.1612], ["H", "2i", 0.2516, 0.7569, 0.1218], ["H", "2i", 0.3252, 0.1606, 0.2885], ["H", "2i", 0.3167, 0.4312, 0.5399], ["H", "2i", 0.3338, 0.612, 0.0247], ["H", "2i", 0.4005, 0.2904, 0.6998], ["H", "2i", 0.4186, 0.5004, 0.3184], ["H", "2i", 0.4556, 0.2022, 0.566], ["H", "2i", 0.4819, 0.3534, 0.2244], ["O", "2i", 0.022, 0.2515, 0.9725], ["O", "2i", 0.1149, 0.7905, 0.3553], ["O", "2i", 0.1172, 0.2685, 0.5257], ["O", "2i", 0.2025, 0.8252, 0.7109], ["O", "2i", 0.4141, 0.8893, 0.9095], ["O", "2i", 0.4678, 0.3509, 0.9107], ["N", "2i", 0.168, 0.2951, 0.9378], ["N", "2i", 0.1914, 0.8225, 0.5865]], "relaxed_in": "r²SCAN+rVV10", "starting_structure": "a measured one from the Crystallography Open Database"}, "ground_state": {"method": "r²SCAN+rVV10", "program": "our DFT code", "energy_above_hull_meV_per_atom": 311, "magnetic_order": "none"}, "notes_on_the_results": {"notes": ["The remaining notes are on the crystal's structure and ground state.", "Its volume ends 9% smaller than in the measured structure from which it began. The calculation leaves out thermal and zero-point expansion."]}, "run_times": {"this_property": ["Our DFT code, r²SCAN+rVV10 single point with density of states (74 atoms, 48 k-points, 384-point k-mesh for the density of states): 4.0 min on 16 vCPUs (Intel Xeon)."]}}